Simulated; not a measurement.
{"formula": "SrCaGaGeN", "space_group": "P2_1/m", "property": "spin–orbit splittings at the band edges", "method": {"name": "r²SCAN with spin–orbit coupling", "program": "dft", "known_error": "In our tests on 11 semiconductors with no atom heavier than tellurium, r²SCAN's split-off energies were typically 5% under the measured ones (in Carrier and Wei, arXiv:cond-mat/0403409), while its gaps are usually too narrow, and its spin splittings have had only one test against measurement (Sakano et al., arXiv:1205.3005)."}, "notes": ["The bands, and so the gap, were made self-consistent with spin–orbit coupling, with no atom moved.", "The crystal has an inversion, which with time reversal keeps every level twofold, so no band's spins are split.", "Coordinates of k are in the reciprocal axes of the conventional cell."], "caution": "The crystal's structure or ground state is in some doubt; see the notes after the results.", "values": {"r²SCAN_gap_without_the_coupling_eV": 0.2, "r²SCAN_gap_with_the_coupling_eV": 0.2, "valence_top_at": "Γ", "conduction_bottom_at": "near k = (0.39, 0.49, −0.38)", "valence_spin_splitting_meV": 0, "valence_spin_splitting_coefficient_α_eV_Å": 0, "conduction_spin_splitting_meV": 0, "conduction_spin_splitting_coefficient_α_eV_Å": 0}, "structure": {"cell": {"a": 6.769, "b": 3.995, "c": 8.494, "beta": 108.36}, "sites": [["Sr", "2e", 0.1914, 0.25, 0.3765], ["Ca", "2e", 0.1876, 0.25, 0.9669], ["Ga", "2e", 0.5345, 0.25, 0.7734], ["Ge", "2e", 0.6795, 0.25, 0.2882], ["N", "2e", 0.8276, 0.25, 0.8421]], "relaxed_in": "r²SCAN", "starting_structure": "a calculated one from the Open Quantum Materials Database"}, "ground_state": {"method": "r²SCAN", "program": "dft", "energy_above_hull_meV_per_atom": 0, "magnetic_order": "none"}, "notes_on_the_results": {"notes": ["Without the coupling, neither edge is a threefold level that lies clear of the other bands, so no split-off energy is given.", "The remaining notes are on the crystal's structure and ground state.", "In r²SCAN, a gap as narrow as this crystal's is often half the real one, or less."]}, "run_times": {"this_property": ["r²SCAN+SOC single point with band energies (10 atoms, 72 k-points, with a search for the band edges over many further k-points): 14 s on 16 vCPUs (AMD EPYC)."]}}